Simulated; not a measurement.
{"formula": "MgNi2O4", "space_group": "P-1", "property": "relaxed structure and formation energy", "method": {"name": "r²SCAN+U (U = 2.4 eV on Ni)", "program": "dft", "known_error": "On oxides and halides with a U in our tests, it missed measured formation enthalpies by 0.03 eV per atom and volumes by 1% on average. Its competing phases and elements may have used any of our builds. Put on one zero, their energies agreed within 0.13 meV per atom in nine of ten, but about one magnetic run in fifty ended in another state."}, "notes": ["A learned potential took the relaxation's first steps, and DFT finished it. No distortion of lower symmetry was looked for, except any that an order of spins or orbitals brings, so the crystal may be unstable against one.", "The hull is built from a list of measured and predicted phases of these elements, in the same method. Most of those were relaxed by a learned potential and then loosely by DFT, which in a few left the potential's cell as it was.", "The energies of the metals with a U, and of O₂, F₂ and Cl₂, each have a shift that is fitted to measured formation enthalpies.", "A label such as Ni1 counts that element's sites, in the structure's order.", "The formation energy is relative to hcp Mg, Ni's fitted energy and O₂'s fitted energy.", "Its gap is called direct or indirect in the zone of the magnetic cell, which is twice as large as the crystal's primitive cell and folds its bands.", "In our tests on oxides of divalent Mn or Ni, the gap in r²SCAN with a U was mostly too narrow, by up to 1.8 eV.", "r²SCAN+U can choose the wrong magnetic order, or give one to a crystal that really has none."], "caution": "Some of these results are doubtful; see the notes after them.", "values": {"formation_energy_eV_per_atom": -1.474, "energy_above_hull_meV_per_atom": 125, "band_gap_eV": 0.63, "gap_is_direct": false, "least_direct_gap_eV": 0.72, "density_g_per_cm3": 4.95, "volume_Å3_per_atom": 9.85, "magnetic_order": "antiferromagnetic", "kind_of_order_is_decided_in_this_method": true, "net_moment_μB_per_formula_unit": 0.0, "dimensions_of_bonding": 3, "is_polar": false, "nearest_neighbours_Å": {"O–O": 1.43, "Ni–O": 1.87, "Mg–O": 2.04}, "neighbours": {"Mg": "6 O at 2.04 to 2.20 Å [MgO₆ octahedron, angles 78 to 105°]", "Ni1": "6 O (5 at 1.99 to 2.09 and 1 at 2.63 Å) [1 more O at 2.86 Å]", "Ni2": "6 O at 1.87 to 2.23 Å [NiO₆ octahedron, uneven bonds, angles 86 to 97°; 1 more O at 2.65 Å]", "O1": "3 Ni (1 at 1.87, 1 at 1.99 and 1 at 2.06 Å) and 1 Mg at 2.09 Å", "O2": "4 Ni (2 at 1.89 to 1.95, 1 at 2.23 and 1 at 2.63 Å) and 2 Mg at 2.14 and 2.15 Å", "O3": "2 Ni at 2.00 and 2.05 Å and 3 Mg (1 at 2.04, 1 at 2.05 and 1 at 2.20 Å)", "O4": "1 O at 1.43 Å and 3 Ni (1 at 1.87, 1 at 2.00 and 1 at 2.09 Å)"}, "shortest_distances_of_other_pairs_Å": {"Mg–Ni": 2.76, "Ni–Ni": 2.77, "Mg–Mg": 2.94}, "lowest_mixture_of_other_formulas": [{"formula": "Mg4Ni3O8", "space_group": "I4/mmm", "share_of_atoms": 0.536, "formation_energy_eV_per_atom": -2.152, "structure_is_from": "our own calculations"}, {"formula": "Ni7O8", "space_group": "Fm-3m", "share_of_atoms": 0.383, "formation_energy_eV_per_atom": -1.166, "structure_is_from": "our own calculations"}, {"formula": "O2", "share_of_atoms": 0.082}], "energy_above_that_mixture_meV_per_atom": 125}, "structure": {"cell": {"a": 2.941, "b": 6.785, "c": 7.42, "alpha": 71.87, "beta": 88.53, "gamma": 78.7}, "sites": [["Mg", "2i", 0.1931, 0.0945, 0.1402], ["Ni", "2i", 0.0814, 0.3646, 0.7718], ["Ni", "2i", 0.3632, 0.8069, 0.5485], ["O", "2i", 0.0473, 0.3227, 0.2795], ["O", "2i", 0.2623, 0.0378, 0.6449], ["O", "2i", 0.343, 0.8026, 0.0597], ["O", "2i", 0.4414, 0.5995, 0.4271]], "relaxed_in": "r²SCAN+U (U = 2.4 eV on Ni)", "before_relaxation": {"source": "a calculated one from the Alexandria database", "space_group": "P-1", "cell": {"a": 2.965, "b": 6.871, "c": 7.492, "alpha": 71.76, "beta": 88.6, "gamma": 78.6}, "sites": [["Mg", "2i", 0.1941, 0.0934, 0.1404], ["Ni", "2i", 0.0768, 0.3668, 0.7731], ["Ni", "2i", 0.3625, 0.8072, 0.5486], ["O", "2i", 0.0482, 0.3214, 0.2777], ["O", "2i", 0.2601, 0.0381, 0.6447], ["O", "2i", 0.344, 0.8028, 0.0605], ["O", "2i", 0.4421, 0.5994, 0.4266]]}}, "notes_on_the_results": {"notes": ["Through its 6 O, Mg shares edges with 4 Mg and 6 Ni, and corners with 5 Ni. Through its 6 O, Ni1 shares edges with 3 Mg and 4 Ni, and corners with 3 Mg and 3 Ni (Ni–O–Ni 109 to 177°). Through its 6 O, Ni2 shares edges with 3 Mg and 6 Ni, and corners with 2 Mg and 3 Ni (Ni–O–Ni 109 to 177°).", "Another structure of this formula, one from our own calculations in space group Imma, lies 121 meV per atom below the crystal. That structure has a formation energy of −1.596 eV per atom and 10.0 Å³ per atom, and is listed with 14 atoms in its primitive cell. On its own mesh of k-points, that structure's gap is 1.2 eV in r²SCAN+U (a full calculation may find another magnetic order, and a gap that differs by about 1 eV).", "Occupations of the d shells' natural orbitals, out of 1 for each spin, with U = 2.4 eV on Ni: Ni1, majority 1.00 × 2, 0.99 × 2, 0.98 and minority 0.99 × 3, 0.17, 0.13; Ni2, majority 1.00 × 2, 0.99 × 2, 0.63 and minority 1.00, 0.99 × 2, 0.34, 0.24.", "The electrons with a U may settle in several states, and this is the lowest that a search found in this cell."]}, "run_times": {"relaxation_and_ground_state": ["The learned potential PET-OMat, first guess at the structure, which DFT may not use (14 atoms): 8 s on 4 vCPUs (AMD EPYC).", "r²SCAN+U single point, 50 runs (spin-polarised): from 6 s (14 atoms, 84 k-points) to 45 s (28 atoms, 160 k-points) on 16 vCPUs (AMD EPYC), summing to 13 min.", "r²SCAN+U single point (14 atoms, 144 k-points, light settings): 16 s on 4 vCPUs (AMD EPYC).", "r²SCAN+U search for the lowest filling of the orbitals, 3 runs (spin-polarised, light settings): from 27 s (28 atoms, 12 k-points) to 55 s (14 atoms, 20 k-points) on 4 vCPUs (AMD EPYC), summing to 2.1 min.", "r²SCAN+U relaxation, 2 runs (spin-polarised): 41 s (28 atoms, 72 k-points, 8 steps) and 70 s (14 atoms, 320 k-points, 9 steps) on 16 vCPUs (AMD EPYC).", "r²SCAN+U single point with band energies, 2 runs (28 atoms, 160 k-points, spin-polarised): 31 s (bands at 29 k-points) and 78 s (bands at 259 k-points) on 16 vCPUs (AMD EPYC).", "Together these used 4.5 vCPU-hours."]}}